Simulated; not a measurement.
{"material": "YB₁₂ on AlN(000-1)", "family": "contacts to nitride semiconductors", "design": {"semiconductor": "AlN", "face": "(000-1)", "contact": "YB12"}, "name": "YB₁₂ on AlN(000-1)", "semiconductor": "AlN", "semiconductor_face": "(000-1)", "contact": "YB12", "contact_structure": "relaxed from COD 2310102", "contact_space_group": "Fm-3m", "spin": "none, so any magnetic order is left out", "terminating_element": null, "segregated_element": null, "method": "Periodic cells of alternating semiconductor and contact, each with two interfaces and its own orientation of the contact, which takes the strain. The learned potential PET-MAD chose each cell's endings and arrangement. Our DFT code then relaxed all but the semiconductor's middle in r²SCAN (PAW, 480 eV). A barrier joins r²SCAN's Fermi level to the bulk's HSE06 band edges through the electrostatic potential in that middle, with spin–orbit coupling in the valence edge. It is the named face's, and the interface energy is the mean of that face's and the opposite one's. The interface energy is against the bulk semiconductor and the strained contact, whose strain energy is the learned potential's, at the chemical potentials given, which are in the middle of any range that is left free, and against the pure element for any added atoms. That with no reservoir has each cell at the potentials that favour it least, of those that the two crystals allow. A relaxation has settled once its forces are under 0.12 eV/Å and the next step promises under 0.03 eV, or once they are under 0.35 eV/Å and two steps have gained under 0.03 eV.", "check_against_measurements": {"summary": "This method failed its comparison with measurements on such contacts. Against published electron barriers of 13 contacts on GaN and AlN, it was 1.16 eV off (root mean square), though studies of n-type and p-type layers differ by more than that among themselves. Within one study, the difference between two contacts was 1.00 eV off, which is worse than the 0.42 eV of predicting none. AlGaN₂, BN, most compounds and interface energies are unchecked. That comparison came before the search was made to favour stoichiometric faces, and a rerun of most of its cases was still worse than predicting none. The calculated gaps of GaN and AlN are 3.15 and 5.61 eV, against a measured 3.43 (Liu et al., MRS Proceedings) and 6.02 (Physical Review B 82, 075208, 2010). So these values are this method's, and aren't known to be a real contact's.", "properties": {}}, "notes": ["with one cell, the barrier is that of the arrangement found, and another search could give a different one", "on this polar face the barrier is rough, as the potential's slope in the semiconductor's middle is followed in a straight line to the face", "every interface is clean and at 0 K; the search lets the outer 3 to 4 Å of each crystal mix, which for a reactive metal can take up most or all of the contact, as that may be only 11 Å thick", "the search is short and can miss the lowest arrangement, and the barriers have no image lowering or band bending", "the k-mesh is shifted to leave out the zone's centre, so states at a band's very edge aren't sampled; a negative barrier means that the Fermi level lies in the band, and its size is rough", "VASP supplied the band edges' small steps from the k-mesh to the true extrema, and the spin–orbit shift", "in choosing the cells, any more or less N than a stoichiometric face has was priced at whichever end of the semiconductor's range of chemical potentials favours it least", "the search could add or remove outer atoms, so the element that meets the contact needn't be the one that usually ends this face"], "electron_barrier_eV": 1.31, "hole_barrier_eV": 4.29, "hse06_band_gap_eV": 5.61, "interface_energy_J_per_m2": 1.95, "interface_energy_with_no_reservoir_J_per_m2": 2.37, "values_are": "means over the cells", "cells_without_a_result": 0, "barrier_standard_error_eV": 0.27, "barrier_standard_error_is": "from the 0.27 eV by which such a contact's cells usually scatter", "chemical_potentials_against_the_elements_eV": {"Al": -1.63, "N": -1.63, "Y": -1.74, "B": -0.14}, "cells": [{"contact_face": "(111)", "contact_strains_percent": [1.6, 1.6], "area_angstrom2": 25.1, "formula": "Al27B45N27Y3", "electron_barrier_eV": 1.31, "hole_barrier_eV": 4.29, "interface_energy_J_per_m2": 1.95, "rough_electron_barrier_at_the_opposite_face_eV": 3.9, "k_mesh": [6, 6, 1], "largest_force_eV_per_angstrom": 0.147, "relaxation_settled": true, "thickest_mixed_layer_angstrom": 0.0, "contact_atoms": 48, "contact_atoms_over_3.6_angstrom_from_the_semiconductors": 33, "structure_from_the_learned_potential": {"lattice_angstrom": [[4.659, 2.69, 0.0], [-4.659, 2.69, 0.0], [1.554, -0.928, 38.399]], "species": ["B", "B", "B", "Y", "B", "B", "B", "B", "B", "B", "B", "B", "B", "Al", "Al", "Al", "N", "N", "N", "Al", "Al", "Al", "N", "N", "N", "Al", "Al", "Al", "N", "N", "N", "Al", "Al", "Al", "N", "N", "N", "Al", "Al", "Al", "N", "N", "N", "Al", "Al", "Al", "N", "N", "N", "Al", "Al", "Al", "N", "N", "N", "Al", "Al", "Al", "N", "N", "N", "Al", "Al", "Al", "N", "N", "N", "B", "B", "B", "B", "B", "B", "B", "B", "B", "B", "B", "B", "Y", "B", "B", "B", "B", "B", "B", "B", "B", "B", "B", "B", "B", "Y", "B", "B", "B", "B", "B", "B", "B", "B", "B"], "cartesian_positions_angstrom": [[-2.504, 2.763, -15.311], [0.512, 0.834, -15.298], [1.982, 1.87, -15.295], [0.001, 3.603, -14.552], [-1.959, 1.885, -13.922], [-0.52, 0.79, -13.911], [2.467, 2.791, -13.906], [-4.614, 2.689, -12.461], [-1.559, 2.749, -12.462], [1.52, 2.665, -12.45], [-3.08, 1.794, -12.459], [3.102, 1.826, -12.449], [-0.004, 1.788, -12.435], [-0.018, 0.01, -10.283], [-1.552, 2.673, -10.284], [1.567, 2.699, -10.278], [-0.001, 3.588, -9.69], [-3.107, 3.585, -9.674], [3.105, 3.589, -9.646], [-0.001, 3.588, -7.776], [1.553, 0.897, -7.768], [-1.553, 0.898, -7.755], [1.548, 2.69, -7.175], [0.002, 5.377, -7.174], [-1.552, 2.694, -7.173], [-1.552, 2.692, -5.273], [0.001, -0.002, -5.273], [1.552, 2.689, -5.274], [1.552, 0.896, -4.678], [-1.553, 0.897, -4.681], [0.0, 3.586, -4.677], [1.553, 0.897, -2.781], [-1.553, 0.897, -2.781], [0.0, 3.586, -2.781], [-1.553, 2.69, -2.193], [0.0, 0.0, -2.193], [1.553, 2.69, -2.193], [-1.553, 2.69, -0.294], [0.0, 0.0, -0.294], [1.553, 2.69, -0.294], [1.553, 0.897, 0.294], [-1.553, 0.897, 0.294], [0.0, 3.586, 0.294], [1.553, 0.897, 2.193], [-1.553, 0.897, 2.193], [0.0, 3.586, 2.193], [-1.553, 2.69, 2.781], [0.0, 0.0, 2.781], [1.553, 2.69, 2.781], [-1.552, 2.69, 4.666], [0.001, -0.0, 4.685], [1.554, 2.689, 4.664], [1.562, 0.902, 5.28], [-1.563, 0.901, 5.28], [0.001, 3.574, 5.281], [1.571, 0.908, 7.166], [0.001, 3.564, 7.167], [-1.573, 0.907, 7.166], [-0.0, -0.0, 7.685], [-1.553, 2.69, 7.83], [1.553, 2.689, 7.843], [-4.657, 2.688, 9.511], [-1.552, 2.689, 9.736], [1.555, 2.689, 9.756], [-0.009, 3.647, 10.286], [-1.493, 0.872, 10.285], [-3.155, 3.545, 10.289], [-0.014, 4.308, 11.672], [-0.918, 0.546, 11.673], [-3.728, 3.208, 11.676], [1.467, 4.491, 12.934], [0.026, 1.709, 12.936], [3.159, 1.851, 12.944], [2.961, 3.605, 13.092], [0.044, 3.449, 13.092], [1.642, 0.998, 13.1], [0.443, 4.436, 14.48], [3.618, 2.778, 14.486], [0.59, 0.861, 14.489], [-1.555, 2.684, 15.138], [0.988, 3.569, 15.873], [2.592, 2.745, 15.881], [1.069, 1.762, 15.886], [-0.04, 3.586, 17.324], [-1.557, 4.458, 17.314], [1.552, 4.474, 17.326], [-3.11, 3.534, 17.336], [-1.52, 0.894, 17.356], [-0.006, 1.77, 17.346], [2.061, 1.778, 18.784], [0.504, 2.706, 18.793], [2.076, 3.588, 18.8], [4.656, 2.681, 19.492], [-2.07, 3.596, 20.175], [-0.513, 2.684, 20.185], [-2.091, 1.789, 20.192], [1.554, 0.875, 21.648], [0.034, 1.75, 21.616], [3.104, 1.823, 21.624], [3.102, 3.574, 21.659], [-0.0, 3.557, 21.682], [1.514, 4.435, 21.648]]}, "structure_relaxed_in_r2scan": {"lattice_angstrom": [[4.659, 2.69, 0.0], [-4.659, 2.69, 0.0], [1.514, -0.904, 38.454]], "species": ["B", "B", "B", "Y", "B", "B", "B", "B", "B", "B", "B", "B", "B", "Al", "Al", "Al", "N", "N", "N", "Al", "Al", "Al", "N", "N", "N", "Al", "Al", "Al", "N", "N", "N", "Al", "Al", "Al", "N", "N", "N", "Al", "Al", "Al", "N", "N", "N", "Al", "Al", "Al", "N", "N", "N", "Al", "Al", "Al", "N", "N", "N", "Al", "Al", "Al", "N", "N", "N", "Al", "Al", "Al", "N", "N", "N", "B", "B", "B", "B", "B", "B", "B", "B", "B", "B", "B", "B", "Y", "B", "B", "B", "B", "B", "B", "B", "B", "B", "B", "B", "B", "Y", "B", "B", "B", "B", "B", "B", "B", "B", "B"], "cartesian_positions_angstrom": [[-2.485, 2.72, -15.329], [0.544, 0.817, -15.345], [2.05, 1.836, -15.337], [0.008, 3.589, -14.588], [-1.933, 1.855, -13.934], [-0.492, 0.787, -13.965], [2.524, 2.741, -13.951], [-4.629, 2.673, -12.474], [-1.557, 2.747, -12.457], [1.525, 2.69, -12.494], [-3.064, 1.8, -12.458], [3.116, 1.826, -12.452], [-0.026, 1.791, -12.499], [-0.03, 0.016, -10.272], [-1.563, 2.676, -10.265], [1.561, 2.711, -10.273], [-0.008, 3.594, -9.68], [-3.118, 3.597, -9.667], [3.096, 3.592, -9.627], [-0.006, 3.592, -7.776], [1.545, 0.903, -7.771], [-1.56, 0.901, -7.75], [1.542, 2.694, -7.164], [-0.003, 5.381, -7.165], [-1.559, 2.699, -7.167], [-1.556, 2.695, -5.274], [-0.002, 0.001, -5.273], [1.547, 2.692, -5.273], [1.55, 0.899, -4.671], [-1.556, 0.899, -4.675], [-0.003, 3.588, -4.67], [1.553, 0.897, -2.781], [-1.553, 0.897, -2.781], [0.0, 3.586, -2.781], [-1.553, 2.69, -2.193], [0.0, 0.0, -2.193], [1.553, 2.69, -2.193], [-1.553, 2.69, -0.294], [0.0, 0.0, -0.294], [1.553, 2.69, -0.294], [1.553, 0.897, 0.294], [-1.553, 0.897, 0.294], [0.0, 3.586, 0.294], [1.553, 0.897, 2.193], [-1.553, 0.897, 2.193], [0.0, 3.586, 2.193], [-1.553, 2.69, 2.781], [0.0, 0.0, 2.781], [1.553, 2.69, 2.781], [-1.552, 2.689, 4.665], [0.001, -0.001, 4.684], [1.554, 2.689, 4.662], [1.564, 0.903, 5.277], [-1.563, 0.901, 5.278], [0.002, 3.573, 5.278], [1.574, 0.909, 7.164], [0.004, 3.561, 7.165], [-1.572, 0.905, 7.165], [0.002, -0.002, 7.674], [-1.551, 2.688, 7.814], [1.555, 2.688, 7.834], [-4.656, 2.687, 9.504], [-1.55, 2.687, 9.734], [1.556, 2.687, 9.769], [-0.012, 3.652, 10.262], [-1.483, 0.872, 10.264], [-3.154, 3.536, 10.265], [-0.019, 4.304, 11.668], [-0.91, 0.554, 11.67], [-3.718, 3.199, 11.67], [1.458, 4.489, 12.907], [0.036, 1.696, 12.905], [3.168, 1.858, 12.914], [2.966, 3.599, 13.09], [0.048, 3.446, 13.087], [1.643, 0.994, 13.097], [0.436, 4.422, 14.476], [3.614, 2.781, 14.482], [0.598, 0.854, 14.48], [-1.549, 2.682, 15.222], [0.993, 3.572, 15.884], [2.597, 2.724, 15.892], [1.054, 1.76, 15.889], [-0.02, 3.592, 17.351], [-1.536, 4.47, 17.349], [1.563, 4.485, 17.337], [-3.094, 3.543, 17.34], [-1.518, 0.896, 17.359], [0.0, 1.77, 17.358], [2.066, 1.772, 18.807], [0.503, 2.691, 18.809], [2.077, 3.588, 18.81], [4.659, 2.682, 19.511], [-2.075, 3.593, 20.197], [-0.521, 2.675, 20.197], [-2.086, 1.782, 20.194], [1.542, 0.894, 21.665], [0.023, 1.77, 21.652], [3.086, 1.829, 21.66], [3.087, 3.585, 21.685], [-0.012, 3.582, 21.666], [1.507, 4.456, 21.636]]}}], "notes_on_the_results": {"notes": ["the search could add or remove atoms at the chemical potentials given, as if from a reservoir, and the interface energy includes what that gained; had the two crystals been their only source, with pure elements left over, the same cells would give 2.37 J/m², or less if those elements reacted in turn"]}, "run_times": ["structure search with the learned potential PET-MAD (102 atoms): 746 s on 16 vCPUs (AMD EPYC).", "r²SCAN relaxation in our DFT code (102 atoms): 205 s on 16 vCPUs (Intel Xeon).", "r²SCAN single point in our DFT code (102 atoms): 299 s on 16 vCPUs (Intel Xeon)."]}